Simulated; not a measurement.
{"material": "BaGeO₃/Ba₀.₅Sr₀.₅TiO₃ on CaHfO₃(001)", "family": "junctions of perovskite oxides", "design": {"substrate": "CaHfO3", "face": "001", "first": "BaGeO3", "second": "Ba0.5Sr0.5TiO3"}, "method": "PAW at 520 eV. Each layer is relaxed in r²SCAN as a strained bulk crystal. Its band edges are those of a dielectric-dependent hybrid, which is PBE0 with its share of exact exchange set once to the inverse of the layer's electronic permittivity in r²SCAN. r²SCAN adds the shifts from a finer k-mesh and from spin–orbit coupling. The potentials at the atoms of an r²SCAN superlattice line up the two layers, whose middles are held while the interfaces relax, and the barriers are the mean of its two interfaces'.", "check_against_measurements": {"summary": "The barrier for holes was compared with five measured junctions (Schafranek et al., 2011; Treske et al., 2015; Baniecki et al., 2017; Kim et al., 2019; Hoffmann et al., 2026), which are too few for a verdict. Two of the five are photoemission values that their authors think 0.3 and 0.4 eV too small, and two more junctions were left out since laboratories disagree. Its mean error was 0.58 eV in a value, more than the measured values' mean size of 0.34 eV, and 0.43 eV in a change between two junctions, which beats predicting no change (0.73 eV) only through one of the five. Two barriers calculated as 1.1 eV were measured as 0.16 and 0.30 eV, and one calculated as −0.54 eV as 0.15 eV. HSE06, which hadn't been chosen beforehand, did better on the same five, with 0.37 eV in a value and 0.16 eV in a change. The barrier for electrons did worse than predicting no change, with a mean error of 1.2 eV on six junctions, whose values were derived from valence offsets and gaps, or from tunnelling fits that their authors call underestimates (Kim et al., 2017 and 2019; Cho et al., 2021). Alloys and the gaps are unchecked.", "properties": {"barrier for holes": {"bar": "missed, with too few cases, an error in a change of 0.43 eV, against a bar of 0.35 and 0.73 for predicting no change, and an error in a value of 0.58 eV, against a bar of 0.17", "least_change_taken_as_resolved": "0.75 eV"}}, "failed": {"barrier for electrons": "an error in a change of 0.83 eV, against a bar of 0.13 and 0.27 for predicting no change"}}, "no_result": "A layer has next to no gap in r²SCAN, so it has no permittivity to set the hybrid by.", "run_times": ["r²SCAN relaxation of a strained layer in the DFT code, 4 runs (20 atoms): 19 to 46 s each on 16 vCPUs (AMD EPYC, Intel Xeon).", "r²SCAN bands and permittivity of a strained layer in the DFT code, with no result: 15 s on 16 vCPUs (Intel Xeon).", "r²SCAN bands and permittivity of a strained layer in the DFT code (20 atoms): 119 s on 16 vCPUs (Intel Xeon).", "r²SCAN relaxation of the superlattice (120 atoms): 283 s on 16 vCPUs (Intel Xeon)."]}